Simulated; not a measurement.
{"formula": "KUO3Br", "space_group": "Cmcm", "property": "relaxed structure and formation energy", "method": {"name": "r²SCAN", "program": "dft", "known_error": "On compounds of Pa to Cm in our tests, with or without rVV10, it missed over 50 measured formation enthalpies by 0.07 to 0.08 eV per atom and 147 volumes by 2.2% on average. Its competing phases and elements may have used any of our builds. Put on one zero, their energies agreed within 0.13 meV per atom in nine of ten, but about one magnetic run in fifty ended in another state."}, "notes": ["A learned potential took the relaxation's first steps, and DFT finished it. No distortion of lower symmetry was looked for, except any that an order of spins or orbitals brings, so the crystal may be unstable against one.", "The values with spin–orbit coupling rest on a further run, with no atom moved. All the others leave it out. With Pa to Cm we haven't tested the coupling's effect on the formation energy against measurement, and it can differ much between functionals and between programs.", "The hull is built from a list of measured and predicted phases of these elements, in the same method. Most of those were relaxed by a learned potential and then loosely by DFT, which in a few left the potential's cell as it was.", "In our tests the cohesive energies of Th to Cm missed by up to 1 eV per atom.", "A label such as O1 counts that element's sites, in the structure's order.", "The formation energy is relative to bcc K, α-U, O₂ molecules and solid Br₂.", "Our list of phases has no other structure of this formula, so none was compared.", "Uranium has no stable isotope, so this crystal is radioactive.", "Where empty 5f levels set the gap, that in r²SCAN can be far narrower than a hybrid functional's, and we haven't tested it against measurement.", "With spin–orbit coupling a gap in r²SCAN is usually too narrow, so it needn't be nearer the real one than the gap without."], "caution": "Some of these results are doubtful; see the notes after them.", "values": {"formation_energy_eV_per_atom": -2.839, "energy_above_hull_meV_per_atom": 0, "cohesive_energy_eV_per_atom": 5.53, "band_gap_eV": 2.02, "gap_is_direct": true, "least_direct_gap_eV": 2.02, "density_g_per_cm3": 5.2, "volume_Å3_per_atom": 21.57, "magnetic_order": "none", "formation_energy_with_spin_orbit_eV_per_atom": -2.861, "band_gap_with_spin_orbit_eV": 1.55, "least_direct_gap_with_spin_orbit_eV": 1.55, "dimensions_of_bonding": 3, "is_polar": false, "nearest_neighbours_Å": {"U–O": 1.82, "K–O": 2.77, "O–Br": 3.1}, "neighbours": {"K": "4 O at 2.77 Å and 4 Br (2 at 3.43 and 2 at 3.76 Å) [2 more O at 3.85 Å]", "U": "5 O (2 at 1.82, 2 at 2.22 and 1 at 2.28 Å, the nearest two 175° apart) and 2 Br at 3.11 Å [distorted UO₅Br₂ pentagonal bipyramid]", "O1": "3 U (2 at 2.22 and 1 at 2.28 Å)", "O2": "1 U at 1.82 Å and 2 K at 2.77 Å", "Br": "1 O at 3.10 Å, 2 U at 3.11 Å and 4 K (2 at 3.43 and 2 at 3.76 Å)"}, "shortest_distances_of_other_pairs_Å": {"U–U": 3.7}, "lowest_mixture_of_other_formulas": [{"formula": "UO3", "space_group": "I4/mmm", "share_of_atoms": 0.667, "formation_energy_eV_per_atom": -3.24, "structure_is_from": "our own calculations"}, {"formula": "KBr", "space_group": "Fm-3m", "share_of_atoms": 0.333, "formation_energy_eV_per_atom": -1.988, "structure_is_from": "the Materials Project"}], "energy_above_that_mixture_meV_per_atom": -17}, "structure": {"cell": {"a": 6.942, "b": 17.981, "c": 4.147}, "sites": [["K", "4c", 0, 0.134, 0.25], ["U", "4c", 0, 0.4149, 0.25], ["O", "4c", 0, 0.5417, 0.25], ["O", "8g", 0.2383, 0.9102, 0.25], ["Br", "4c", 0, 0.7143, 0.25]], "relaxed_in": "r²SCAN", "before_relaxation": {"source": "a calculated one, made by putting other elements into a structure from the Materials Project or the Crystallography Open Database and relaxing it with the learned potential PET-OMat", "space_group": "P2_1/m", "cell": {"a": 7.171, "b": 4.154, "c": 9.115, "beta": 102.67}, "sites": [["K", "2e", 0.1272, 0.25, 0.2286], ["U", "2e", 0.3946, 0.25, 0.8338], ["O", "2e", 0.1538, 0.25, 0.8782], ["O", "2e", 0.546, 0.25, 0.0809], ["O", "2e", 0.6243, 0.25, 0.7736], ["Br", "2e", 0.7618, 0.25, 0.4136]]}}, "notes_on_the_results": {"notes": ["The crystal's relaxation moved far from the starting structure.", "The crystal's relaxation began in space group P2_1/m with 12 atoms in the primitive cell, and ended within 0.03 Å of the higher symmetry of space group Cmcm.", "Through its 5 O and 2 Br, U shares edges with 4 U. That count leaves out K.", "The relaxed crystal is itself among the listed phases, one from our own calculations.", "No moments survive from a start with parallel spins.", "The band gap is direct, at the zone-boundary point k = (0, 1, 0). The valence bands are as high at Γ, to within 0.01 eV. Here k is in the reciprocal axes of the conventional cell."]}, "run_times": {"relaxation_and_ground_state": ["The learned potential PET-OMat, first guess at the structure, which DFT may not use (12 atoms): 15 s on 4 vCPUs (Intel Xeon).", "r²SCAN single point, 2 runs (12 atoms): 18 s (24 k-points) and 21 s (36 k-points, spin-polarised) on 4 vCPUs (Intel Xeon).", "r²SCAN relaxation, unconverged (12 atoms, 36 k-points, 30 steps): 1.9 min on 4 vCPUs (AMD EPYC).", "r²SCAN relaxation (12 atoms, 36 k-points, 2 steps): 36 s on 4 vCPUs (Intel Xeon).", "r²SCAN relaxation (12 atoms, 144 k-points, 2 steps): 10 s on 16 vCPUs (AMD EPYC).", "r²SCAN single point with band energies (12 atoms, 36 k-points, bands at 97 k-points): 5 s on 16 vCPUs (AMD EPYC).", "r²SCAN single point with band energies (12 atoms, 36 k-points, bands at 23 k-points): 25 s on 4 vCPUs (Intel Xeon).", "r²SCAN+SOC single point with band energies, 2 runs (12 atoms, 24 k-points): 6 s (with a search for the band edges over many further k-points) and 8 s (bands at 13 k-points) on 16 vCPUs (AMD EPYC).", "Together these used 23 vCPU-minutes."]}}